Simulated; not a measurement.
{"formula": "Na3TlO2", "space_group": "Pnma", "property": "shifts of the vibrations at Γ with pressure", "method": {"name": "harmonic modes at Γ, from force constants by perturbation theory in r²SCAN, in cells with 2% less and more volume, with the shape and atoms relaxed", "program": "The DFT code, with our own scripts for the modes and their slopes", "known_error": "In our tests on 14 insulators without moments, half of 62 measured slopes, all under 10 cm⁻¹ per GPa, were met within 0.4, and nine in ten within 1.1."}, "notes": ["A Grüneisen parameter is −d ln ν/d ln V, and a slope is that times the frequency over the bulk modulus, both at zero pressure and 0 K.", "In our tests, two codes' Grüneisen parameters differed by up to 0.15 for lines above 170 cm⁻¹, and mostly by up to 0.4 for those from 90 to 150, and none under 90 was compared. For a line near 90 cm⁻¹ that pressure softens fast, they were −5.9 and −4.4.", "Polar modes are taken at their transverse frequencies.", "The vibrations are calculated without spin–orbit coupling, which can shift them with such heavy atoms.", "The remaining notes are on the crystal's structure and ground state.", "The gap in r²SCAN is typically 20 to 30% too narrow, by our tests."], "values": {"highest_mode_slope_cm-1_per_GPa": 9.7, "highest_mode_gruneisen_parameter": 0.91, "least_gruneisen_parameter_of_modes_from_50_cm-1": -0.3, "modes": [{"frequency_cm-1": 52, "symmetry": "Au", "allowed_in": "neither Raman nor infrared", "gruneisen_parameter": 0.7, "slope_cm-1_per_GPa": 0.8, "kinetic_energy_and_motion": "Tl 89%"}, {"frequency_cm-1": 58, "symmetry": "B3u", "allowed_in": "infrared", "gruneisen_parameter": 0.8, "slope_cm-1_per_GPa": 1.1, "kinetic_energy_and_motion": "Tl 78%, Na 15%"}, {"frequency_cm-1": 64, "symmetry": "Ag", "allowed_in": "Raman", "gruneisen_parameter": 1.2, "slope_cm-1_per_GPa": 1.9, "kinetic_energy_and_motion": "Tl 81%"}, {"frequency_cm-1": 67, "symmetry": "B1u", "allowed_in": "infrared", "gruneisen_parameter": 0.9, "slope_cm-1_per_GPa": 1.5, "kinetic_energy_and_motion": "Tl 95%"}, {"frequency_cm-1": 73, "symmetry": "B3g", "allowed_in": "Raman", "gruneisen_parameter": 0.9, "slope_cm-1_per_GPa": 1.7, "kinetic_energy_and_motion": "Tl 74%, Na 20%"}, {"frequency_cm-1": 77, "symmetry": "B2g", "allowed_in": "Raman", "gruneisen_parameter": 0.9, "slope_cm-1_per_GPa": 1.7, "kinetic_energy_and_motion": "Tl 96%"}, {"frequency_cm-1": 87, "symmetry": "B1g", "allowed_in": "Raman", "gruneisen_parameter": 1.1, "slope_cm-1_per_GPa": 2.3, "kinetic_energy_and_motion": "Tl 94%"}, {"frequency_cm-1": 95, "symmetry": "Ag", "allowed_in": "Raman", "gruneisen_parameter": 0.9, "slope_cm-1_per_GPa": 2.1, "kinetic_energy_and_motion": "Tl 84%"}, {"frequency_cm-1": 99, "symmetry": "B2u", "allowed_in": "infrared", "gruneisen_parameter": 0.8, "slope_cm-1_per_GPa": 2.0, "kinetic_energy_and_motion": "Na 59%, Tl 26%, O 15%"}, {"frequency_cm-1": 100, "symmetry": "B2g", "allowed_in": "Raman", "gruneisen_parameter": 0.8, "slope_cm-1_per_GPa": 1.9, "kinetic_energy_and_motion": "Tl 91%"}, {"frequency_cm-1": 106, "symmetry": "Au", "allowed_in": "neither Raman nor infrared", "gruneisen_parameter": 1.1, "slope_cm-1_per_GPa": 2.7, "kinetic_energy_and_motion": "Na 83%"}, {"frequency_cm-1": 113, "symmetry": "Ag", "allowed_in": "Raman", "gruneisen_parameter": 1.1, "slope_cm-1_per_GPa": 2.8, "kinetic_energy_and_motion": "Na 83%, Tl 16%"}, {"frequency_cm-1": 115, "symmetry": "B3u", "allowed_in": "infrared", "gruneisen_parameter": 1.3, "slope_cm-1_per_GPa": 3.5, "kinetic_energy_and_motion": "Na 55%, Tl 33%"}, {"frequency_cm-1": 116, "symmetry": "Au", "allowed_in": "neither Raman nor infrared", "gruneisen_parameter": -0.3, "slope_cm-1_per_GPa": -0.8, "kinetic_energy_and_motion": "Na 71%, O 26%"}, {"frequency_cm-1": 116, "symmetry": "B3g", "allowed_in": "Raman", "gruneisen_parameter": 0.8, "slope_cm-1_per_GPa": 2.1, "kinetic_energy_and_motion": "Na 66%, Tl 22%"}, {"frequency_cm-1": 123, "symmetry": "B1g", "allowed_in": "Raman", "gruneisen_parameter": 1.0, "slope_cm-1_per_GPa": 2.9, "kinetic_energy_and_motion": "Na 98%"}, {"frequency_cm-1": 128, "symmetry": "B2g", "allowed_in": "Raman", "gruneisen_parameter": 1.0, "slope_cm-1_per_GPa": 3.2, "kinetic_energy_and_motion": "Na 96%"}, {"frequency_cm-1": 133, "symmetry": "B1u", "allowed_in": "infrared", "gruneisen_parameter": 1.3, "slope_cm-1_per_GPa": 4.0, "kinetic_energy_and_motion": "Na 74%, Tl 21%"}, {"frequency_cm-1": 144, "symmetry": "B2u", "allowed_in": "infrared", "gruneisen_parameter": 0.0, "slope_cm-1_per_GPa": 0.1, "kinetic_energy_and_motion": "Na 63%, O 36%"}, {"frequency_cm-1": 153, "symmetry": "B3u", "allowed_in": "infrared", "gruneisen_parameter": 1.1, "slope_cm-1_per_GPa": 3.8, "kinetic_energy_and_motion": "Na 83%"}, {"frequency_cm-1": 156, "symmetry": "B2u", "allowed_in": "infrared", "gruneisen_parameter": 1.0, "slope_cm-1_per_GPa": 3.8, "kinetic_energy_and_motion": "Na 93%"}, {"frequency_cm-1": 157, "symmetry": "B3g", "allowed_in": "Raman", "gruneisen_parameter": 1.4, "slope_cm-1_per_GPa": 5.2, "kinetic_energy_and_motion": "Na 98%"}, {"frequency_cm-1": 160, "symmetry": "B1u", "allowed_in": "infrared", "gruneisen_parameter": 1.1, "slope_cm-1_per_GPa": 4.4, "kinetic_energy_and_motion": "Na 92%"}, {"frequency_cm-1": 166, "symmetry": "B2g", "allowed_in": "Raman", "gruneisen_parameter": 1.4, "slope_cm-1_per_GPa": 5.6, "kinetic_energy_and_motion": "Na 86%"}, {"frequency_cm-1": 170, "symmetry": "Au", "allowed_in": "neither Raman nor infrared", "gruneisen_parameter": 0.22, "slope_cm-1_per_GPa": 0.9, "kinetic_energy_and_motion": "Na 74%, O 25%"}, {"frequency_cm-1": 179, "symmetry": "B1u", "allowed_in": "infrared", "gruneisen_parameter": 0.29, "slope_cm-1_per_GPa": 1.2, "kinetic_energy_and_motion": "Na 76%, O 23%"}, {"frequency_cm-1": 184, "symmetry": "Ag", "allowed_in": "Raman", "gruneisen_parameter": 1.15, "slope_cm-1_per_GPa": 5.0, "kinetic_energy_and_motion": "Na 88%"}, {"frequency_cm-1": 187, "symmetry": "B1g", "allowed_in": "Raman", "gruneisen_parameter": 1.57, "slope_cm-1_per_GPa": 7.0, "kinetic_energy_and_motion": "Na 99%"}, {"frequency_cm-1": 195, "symmetry": "B2u", "allowed_in": "infrared", "gruneisen_parameter": 0.42, "slope_cm-1_per_GPa": 1.9, "kinetic_energy_and_motion": "Na 70%, O 26%"}, {"frequency_cm-1": 197, "symmetry": "Au", "allowed_in": "neither Raman nor infrared", "gruneisen_parameter": 1.99, "slope_cm-1_per_GPa": 9.3, "kinetic_energy_and_motion": "Na 94%; stretches Na–O"}, {"frequency_cm-1": 197, "symmetry": "B1u", "allowed_in": "infrared", "gruneisen_parameter": 0.54, "slope_cm-1_per_GPa": 2.5, "kinetic_energy_and_motion": "Na 76%, O 23%"}, {"frequency_cm-1": 198, "symmetry": "Ag", "allowed_in": "Raman", "gruneisen_parameter": 0.63, "slope_cm-1_per_GPa": 3.0, "kinetic_energy_and_motion": "Na 82%, O 15%"}, {"frequency_cm-1": 202, "symmetry": "B3u", "allowed_in": "infrared", "gruneisen_parameter": 0.85, "slope_cm-1_per_GPa": 4.0, "kinetic_energy_and_motion": "Na 78%, O 19%"}, {"frequency_cm-1": 203, "symmetry": "Ag", "allowed_in": "Raman", "gruneisen_parameter": 0.97, "slope_cm-1_per_GPa": 4.7, "kinetic_energy_and_motion": "Na 90%"}, {"frequency_cm-1": 204, "symmetry": "B1g", "allowed_in": "Raman", "gruneisen_parameter": 1.64, "slope_cm-1_per_GPa": 7.9, "kinetic_energy_and_motion": "Na 95%"}, {"frequency_cm-1": 205, "symmetry": "B3g", "allowed_in": "Raman", "gruneisen_parameter": 1.06, "slope_cm-1_per_GPa": 5.2, "kinetic_energy_and_motion": "Na 91%"}, {"frequency_cm-1": 207, "symmetry": "B3u", "allowed_in": "infrared", "gruneisen_parameter": 0.62, "slope_cm-1_per_GPa": 3.0, "kinetic_energy_and_motion": "Na 81%, O 19%"}, {"frequency_cm-1": 219, "symmetry": "B1u", "allowed_in": "infrared", "gruneisen_parameter": 0.67, "slope_cm-1_per_GPa": 3.5, "kinetic_energy_and_motion": "Na 76%, O 17%"}, {"frequency_cm-1": 223, "symmetry": "B2g", "allowed_in": "Raman", "gruneisen_parameter": 1.52, "slope_cm-1_per_GPa": 8.1, "kinetic_energy_and_motion": "Na 92%"}, {"frequency_cm-1": 224, "symmetry": "B1g", "allowed_in": "Raman", "gruneisen_parameter": 1.51, "slope_cm-1_per_GPa": 8.0, "kinetic_energy_and_motion": "Na 96%"}, {"frequency_cm-1": 230, "symmetry": "B2g", "allowed_in": "Raman", "gruneisen_parameter": 0.89, "slope_cm-1_per_GPa": 4.8, "kinetic_energy_and_motion": "Na 98%"}, {"frequency_cm-1": 237, "symmetry": "B3g", "allowed_in": "Raman", "gruneisen_parameter": 1.17, "slope_cm-1_per_GPa": 6.5, "kinetic_energy_and_motion": "Na 91%"}, {"frequency_cm-1": 250, "symmetry": "B3u", "allowed_in": "infrared", "gruneisen_parameter": 1.32, "slope_cm-1_per_GPa": 7.8, "kinetic_energy_and_motion": "Na 85%"}, {"frequency_cm-1": 260, "symmetry": "Ag", "allowed_in": "Raman", "gruneisen_parameter": 1.19, "slope_cm-1_per_GPa": 7.3, "kinetic_energy_and_motion": "Na 87%"}, {"frequency_cm-1": 274, "symmetry": "B2g", "allowed_in": "Raman", "gruneisen_parameter": 1.37, "slope_cm-1_per_GPa": 8.9, "kinetic_energy_and_motion": "Na 84%; stretches Na–O"}, {"frequency_cm-1": 283, "symmetry": "Au", "allowed_in": "neither Raman nor infrared", "gruneisen_parameter": 1.76, "slope_cm-1_per_GPa": 11.8, "kinetic_energy_and_motion": "O 79%, Na 20%; stretches Tl–O and Na–O"}, {"frequency_cm-1": 284, "symmetry": "B2u", "allowed_in": "infrared", "gruneisen_parameter": 1.91, "slope_cm-1_per_GPa": 12.9, "kinetic_energy_and_motion": "O 73%, Na 26%; stretches Na–O"}, {"frequency_cm-1": 288, "symmetry": "B2u", "allowed_in": "infrared", "gruneisen_parameter": 1.71, "slope_cm-1_per_GPa": 11.7, "kinetic_energy_and_motion": "O 78%, Na 21%; stretches Na–O and Tl–O"}, {"frequency_cm-1": 290, "symmetry": "B1u", "allowed_in": "infrared", "gruneisen_parameter": 2.13, "slope_cm-1_per_GPa": 14.6, "kinetic_energy_and_motion": "O 69%, Na 31%; stretches Na–O"}, {"frequency_cm-1": 295, "symmetry": "Au", "allowed_in": "neither Raman nor infrared", "gruneisen_parameter": 1.99, "slope_cm-1_per_GPa": 13.9, "kinetic_energy_and_motion": "O 72%, Na 28%; stretches Na–O"}, {"frequency_cm-1": 299, "symmetry": "B3u", "allowed_in": "infrared", "gruneisen_parameter": 1.87, "slope_cm-1_per_GPa": 13.2, "kinetic_energy_and_motion": "O 67%, Na 32%; stretches Na–O"}, {"frequency_cm-1": 299, "symmetry": "Au", "allowed_in": "neither Raman nor infrared", "gruneisen_parameter": 1.71, "slope_cm-1_per_GPa": 12.2, "kinetic_energy_and_motion": "O 87%; stretches Na–O and Tl–O"}, {"frequency_cm-1": 302, "symmetry": "B2u", "allowed_in": "infrared", "gruneisen_parameter": 1.81, "slope_cm-1_per_GPa": 13.0, "kinetic_energy_and_motion": "O 79%, Na 21%; stretches Na–O"}, {"frequency_cm-1": 305, "symmetry": "B3g", "allowed_in": "Raman", "gruneisen_parameter": 2.2, "slope_cm-1_per_GPa": 15.9, "kinetic_energy_and_motion": "O 67%, Na 33%; stretches Na–O"}, {"frequency_cm-1": 305, "symmetry": "B1g", "allowed_in": "Raman", "gruneisen_parameter": 1.51, "slope_cm-1_per_GPa": 10.9, "kinetic_energy_and_motion": "O 92%; stretches Na–O"}, {"frequency_cm-1": 307, "symmetry": "Ag", "allowed_in": "Raman", "gruneisen_parameter": 2.17, "slope_cm-1_per_GPa": 15.8, "kinetic_energy_and_motion": "O 65%, Na 35%; stretches Na–O"}, {"frequency_cm-1": 307, "symmetry": "B2g", "allowed_in": "Raman", "gruneisen_parameter": 1.51, "slope_cm-1_per_GPa": 11.0, "kinetic_energy_and_motion": "O 74%, Na 23%; stretches Na–O"}, {"frequency_cm-1": 331, "symmetry": "B1u", "allowed_in": "infrared", "gruneisen_parameter": 1.57, "slope_cm-1_per_GPa": 12.3, "kinetic_energy_and_motion": "O 82%, Na 17%; stretches Na–O"}, {"frequency_cm-1": 333, "symmetry": "B3u", "allowed_in": "infrared", "gruneisen_parameter": 1.69, "slope_cm-1_per_GPa": 13.4, "kinetic_energy_and_motion": "O 68%, Na 31%; stretches Na–O"}, {"frequency_cm-1": 334, "symmetry": "B2u", "allowed_in": "infrared", "gruneisen_parameter": 1.76, "slope_cm-1_per_GPa": 13.9, "kinetic_energy_and_motion": "O 76%, Na 24%; stretches Na–O"}, {"frequency_cm-1": 338, "symmetry": "B3u", "allowed_in": "infrared", "gruneisen_parameter": 1.2, "slope_cm-1_per_GPa": 9.6, "kinetic_energy_and_motion": "O 92%; stretches Na–O"}, {"frequency_cm-1": 340, "symmetry": "Au", "allowed_in": "neither Raman nor infrared", "gruneisen_parameter": 1.26, "slope_cm-1_per_GPa": 10.1, "kinetic_energy_and_motion": "O 87%; stretches Na–O"}, {"frequency_cm-1": 348, "symmetry": "B1u", "allowed_in": "infrared", "gruneisen_parameter": 1.68, "slope_cm-1_per_GPa": 13.9, "kinetic_energy_and_motion": "O 78%, Na 22%; stretches Na–O"}, {"frequency_cm-1": 358, "symmetry": "B3u", "allowed_in": "infrared", "gruneisen_parameter": 1.07, "slope_cm-1_per_GPa": 9.1, "kinetic_energy_and_motion": "O 91%; stretches Na–O"}, {"frequency_cm-1": 359, "symmetry": "Ag", "allowed_in": "Raman", "gruneisen_parameter": 1.26, "slope_cm-1_per_GPa": 10.8, "kinetic_energy_and_motion": "O 88%; stretches Tl–O and Na–O"}, {"frequency_cm-1": 379, "symmetry": "B1u", "allowed_in": "infrared", "gruneisen_parameter": 1.0, "slope_cm-1_per_GPa": 9.0, "kinetic_energy_and_motion": "O 92%; stretches Na–O and Tl–O"}, {"frequency_cm-1": 438, "symmetry": "B3u", "allowed_in": "infrared", "gruneisen_parameter": 0.9, "slope_cm-1_per_GPa": 9.4, "kinetic_energy_and_motion": "O 96%; stretches Tl–O"}, {"frequency_cm-1": 451, "symmetry": "B1u", "allowed_in": "infrared", "gruneisen_parameter": 0.86, "slope_cm-1_per_GPa": 9.2, "kinetic_energy_and_motion": "O 93%; stretches Tl–O"}, {"frequency_cm-1": 452, "symmetry": "B2g", "allowed_in": "Raman", "gruneisen_parameter": 0.91, "slope_cm-1_per_GPa": 9.7, "kinetic_energy_and_motion": "O 87%; stretches Na–O and Tl–O"}], "bulk_modulus_GPa": 42, "percent_change_of_axes_for_1_percent_of_volume": {"a": 0.3, "b": 0.32, "c": 0.39}}, "structure": {"cell": {"a": 11.419, "b": 6.68, "c": 5.347}, "sites": [["Na", "4c", 0.0769, 0.25, 0.2528], ["Na", "8d", 0.1662, -0.0019, 0.7522], ["Tl", "4c", 0.4093, 0.25, 0.7401], ["O", "4a", 0, 0, 0], ["O", "4c", 0.2427, 0.25, 0.4916]], "relaxed_in": "r²SCAN", "starting_structure": "a measured one from the Crystallography Open Database"}, "ground_state": {"method": "r²SCAN", "program": "dft", "energy_above_hull_meV_per_atom": 0, "magnetic_order": "none"}, "notes_on_the_results": {"notes": ["A separate calculation of its harmonic spectrum, by frozen waves, found no imaginary mode at its own wavevectors."]}, "run_times": {"this_property": ["r²SCAN relaxation in a fixed cell, 6 runs (24 atoms, 108 k-points): from 10 s (2 steps) to 30 s (3 steps) on 16 vCPUs, summing to 1.9 min.", "r²SCAN DFPT Γ-point phonons with their ground state, 3 runs (24 atoms, 40 k-points): 77 s to 1.9 min each on 16 vCPUs (Intel Xeon), summing to 4.8 min.", "Together these used 1.8 vCPU-hours."]}}